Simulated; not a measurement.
{"formula": "Sc6Pb5", "space_group": "Ibam", "property": "optical response and colour of a metal", "method": {"name": "r²SCAN", "program": "dft", "known_error": "In our tests on 21 metals, its reflectance near 633 nm missed the measured one by 4 percentage points in the median, but by 19 to 28 in copper, TiN and AuAl₂, and in an earlier test by 38 in VN."}, "notes": ["The spectrum is that of independent particles, without local fields or spin–orbit coupling. The free electrons' damping isn't calculated, but taken as 0.1 eV. The transitions between bands are smeared by 0.1 eV, and their lifetimes, which would smooth peaks and dips, are left out.", "A reflectance is a flat surface's at normal incidence, and the colour is that of its mirror reflection in daylight. They and ε are means over polarisations. The film is free-standing and has that mean ε, and the sunlight is AM1.5G. The sphere is far smaller than the wavelength, and a value for a range is a mean over photon energy.", "The lowest plasmon is taken as the first energy at which ε₁ rises through zero with an ε₂ under 2, or under 5 if that zero is sharp. The strongest peak of energy loss can lie far higher. Over 8 eV ε₁ often grazes zero, so the plasmon can be many eV wide, and another zero could have counted. Its energy hasn't been tested against measurement."], "values": {"unscreened_plasma_energy_of_free_electrons_eV": 1.68, "least_unscreened_plasma_energy_over_polarisations_eV": 1.42, "polarisation_of_plasmon_and_onset": "along c", "lowest_plasmon_eV": 13.5, "interband_onset_eV": null, "reflectance_percent": {"450 nm": 47, "550 nm": 50, "633 nm": 52, "650 nm": 52}, "permittivity_at_633_nm": {"ε1": 3.4, "ε2": 21}, "interband_ε2": {"0.5 eV": 36, "0.75 eV": 40, "1 eV": 31, "1.25 eV": 26, "1.5 eV": 25, "2 eV": 21, "3 eV": 14, "5 eV": 10}, "colour_CIELAB": {"L*": 77, "a*": 0, "b*": 4, "C*": 4}, "sunlight_absorbed_by_an_opaque_piece_percent": 47, "daylight_through_a_10_nm_film_percent": 24, "width_of_hyperbolic_range_eV": 0.0, "absorption_of_a_small_sphere_in_water_um2_per_um3": {"400 to 700 nm": 14, "700 to 1350 nm": 4.7}, "mean_interband_ε2_from_800_to_2500_nm": 31}, "structure": {"cell": {"a": 8.955, "b": 19.373, "c": 6.228}, "sites": [["Sc", "8g", 0, 0.3045, 0.25], ["Sc", "8j", 0.1113, 0.1429, 0], ["Sc", "8j", 0.2324, 0.4404, 0], ["Pb", "4a", 0, 0, 0.25], ["Pb", "8j", 0.102, 0.5761, 0], ["Pb", "8j", 0.1964, 0.7939, 0]], "relaxed_in": "r²SCAN", "starting_structure": "a measured one from the Crystallography Open Database"}, "ground_state": {"method": "r²SCAN", "program": "dft", "energy_above_hull_meV_per_atom": 0, "magnetic_order": "none"}, "notes_on_the_results": {"notes": ["The free electrons' plasma energy is 1.68 eV (1.6 along a, 1.4 along b and 1.9 along c). The plasmon is given for light polarised along c, where the crystal conducts best. That polarisation's ε₁ first rises through zero at 0.47 eV, but with an ε₂ of 43 that is too damped to count as a plasmon. The lowest zero that is sharp, or has little loss, is the plasmon at 13.50 eV.", "For light polarised along c, the ε₂ of the transitions between bands is already over 1 at 0.3 eV, the lowest energy that is looked at, so no onset is given. A clear window, in which it stays under 1 just above the plasmon, is looked for only where the plasmon lies under 5 eV.", "At 633 nm, depending on the polarisation, it reflects 53% along a, 49% along b and 55% along c, a contrast of 6 points.", "The absorption of a small sphere of it in water has no strong, clear peak between 0.5 and 5 eV, but rises to 51 μm² per μm³ by 5 eV. The sphere's plasmon needs ε₁ near −3.5 and a small ε₂.", "From 2.10 eV to 2.75 eV, ε₁ is negative for one polarisation and positive for another, and that is the widest of several such stretches. But to count as hyperbolic it has to be larger in size than ε₂ in both, and no such range is 0.05 eV wide. Within that stretch it comes nearest at 2.44 eV, where ε is 3.7 + 16i along a, 1.9 + 18i along b and −2.6 + 17i along c."]}, "run_times": {"this_property": ["r²SCAN single point with independent-particle optics (22 atoms, 135 k-points, 346 bands, k·p interpolation between the k-points): 2.5 min on 16 vCPUs (AMD EPYC)."]}}